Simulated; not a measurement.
{"compound": "Ga2(C11H23NO3)2(Me)2", "formula": "C24H52Ga2N2O6", "g_per_mol": 604.1, "ligands_with_charges_guessed_from_their_bond_lengths": {"C11H23NO3": "COCCN(CC(C)(C)[O-])CC(C)(C)[O-], bound by 1 N and 2 O to 2 metal atoms in the start", "Me": "[CH3-], bound by 1 C in the start"}, "crystal": "This packing is hypothetical. The start is the measured structure of Al2(C11H23NO3)2(Me)2 (at 296 K, Kim et al., 2014, doi:10.1021/om500257j; COD 4083482), with its Al replaced by Ga. A real crystal of the compound, if there is one, may pack or join in another way, which would probably make it less volatile. As it's used here, it's in P-1 and is made of molecules, with 1 C24H52Ga2N2O6 in a primitive cell.", "method": "Plane-wave PAW DFT in VASP 6.6.1, at 520 eV, without spin–orbit coupling. rev-vdW-DF2 relaxed the crystal, with its cell and in its starting symmetry unless a mode at Γ proved clearly unstable, and the free molecule. r²SCAN-D4, r²SCAN+rVV10 and, in all but the dearest crystals, PBE0-D4 are single points on those structures. The compound is taken to stay this crystal and to evaporate whole: melting, other crystal forms, the loss of a ligand and decomposition weren't calculated, so a value doesn't show that it can be sublimed. Each molecule is in a cube that keeps it over 9 Å from its images, with a dipole correction. The crystal's k-mesh is 2×2×2 for its energies, in a primitive cell of 8.6×8.7×9.5 Å. PBE0's exact exchange is cut off at 7 Å in both phases. No other size of molecule was tried in the vapour. Every method shares rev-vdW-DF2's harmonic vibrations. The crystal has no thermal expansion or disorder, which overstates the entropy of sublimation and the pressure. The gas is ideal, with one conformer and any mirror image. Above its melting point the real pressure is the liquid's, which is lower. The vibrations come from finite differences, of 0.007 Å in the gas and 0.007 Å in the crystal, in a cell of 172 atoms at one k-point, with Phonopy and no dipole–dipole correction. Imaginary modes count as real, and none as under 8 cm⁻¹. By our own approximation, each group that can turn has a weak further spring, so that its entropy tends to a free rotor's and doesn't grow without limit.", "known_errors": ["In a check against measurements, rev-vdW-DF2 met our marks for enthalpies and temperatures, but missed our mark for changes between like compounds. They're mostly halides, carbonyls, cyclopentadienyls and β-diketonates, with no amide or alkoxide. Some vibrations, single points and gases' shapes were redone after its first scores.", "On 69 measured crystals the enthalpy's mean error was 13% in rev-vdW-DF2, 13% in r²SCAN-D4, 19% in r²SCAN+rVV10 and 11% in PBE0-D4, with biases of +8%, +3%, +17% and +3%. Part of that is the measurements', as two of one compound differ by 13% on average, in the 39 that have several. In rev-vdW-DF2 the change between 92 like pairs was off by 14 kJ/mol (81% of its mean size), with the right sign in 40 of the 53 changes of 10 kJ/mol or more.", "On 29, the kelvins at which a measured pressure is reached were off by 8%, 12%, 8% and 12%, in that order of methods, and the pressures by a mean 1.0, 1.6, 1.0 and 1.7 powers of ten. For the 16 metal-organics, hypothetical packings included, log10 of the calculated pressure over the measured one averaged +1.2, +1.9, +0.1 and +2.4, and 9 M(acac)3's entropies of sublimation were 12 to 20% too high, which r²SCAN+rVV10's high enthalpies offset.", "Hypothetical packings were off by 24% in 25 enthalpies and 15% in 6 temperatures, in rev-vdW-DF2. The worst temperature, ZrBr4's, was off by -44%.", "A second DFT program, our DFT code, repeated 44 early crystals' static energies on the same structures. It differed by a mean 1.5% in r²SCAN+rVV10, but was always lower in rev-vdW-DF2: by 4 to 7% for compounds with carbon, and by up to 18% for halides.", "In small crystals, 680 eV (six tested) or finer grids (five) moved the static energies by 0.6% at most. Another 3 Å on the least vacuum and the mesh's least repeat (eleven) moved them by up to 0.3%, or 2% in SbI3. A larger cell for the vibrations moved six crystals' entropies by up to 1.6%, and their lowest optical modes by up to 7%, but in 39 whose first cell had forces of over 0.04 eV/Å it moved the entropy by up to 6%, and in 17 of those a low mode by 10 to 58%. ", "For a random 30 early molecules of over 35 atoms, a longer search of the gas's shapes, from another seed, gained at most 0.6 kJ/mol (0.3% of the static energy). "], "spin": {"net_unpaired_electrons": "0", "about": "No other spin of the crystal's own molecule was calculated. The monomer's spin was chosen separately."}, "sublimation": [{"change": "Ga2(C11H23NO3)2(Me)2, crystal → Ga2(C11H23NO3)2(Me)2, gas", "static_energy_kJ_per_mol": {"rev-vdW-DF2": 195.5, "r²SCAN-D4": 179.5, "r²SCAN+rVV10": 209.2, "PBE0-D4": 164.8, "range": "44.4 kJ/mol, 24% of their mean size"}, "enthalpy_at_298_K_kJ_per_mol": {"rev-vdW-DF2": 188.6, "r²SCAN-D4": 172.6, "r²SCAN+rVV10": 202.3, "PBE0-D4": 157.9, "range": "44.4 kJ/mol, 25% of their mean size"}, "entropy_at_298_K_and_1_bar_J_per_mol_K": 307, "zero_point_change_kJ_per_mol": -7.9}, {"change": "1/2 Ga2(C11H23NO3)2(Me)2, crystal → GaC12H26NO3 (the monomer), gas", "static_energy_kJ_per_mol": {"rev-vdW-DF2": 160.7, "r²SCAN-D4": 160.4, "r²SCAN+rVV10": 177.3, "PBE0-D4": 154.0, "range": "23.3 kJ/mol, 14% of their mean size"}, "enthalpy_at_298_K_kJ_per_mol": {"rev-vdW-DF2": 155.1, "r²SCAN-D4": 154.8, "r²SCAN+rVV10": 171.6, "PBE0-D4": 148.3, "range": "23.3 kJ/mol, 15% of their mean size"}, "entropy_at_298_K_and_1_bar_J_per_mol_K": 251, "zero_point_change_kJ_per_mol": -5.4}], "vapour_pressure_over_the_crystal": {"°C": [25, 175, 225, 275], "log10_Pa": {"rev-vdW-DF2": [0.0], "r²SCAN-D4": [-8.8, 0.9, 2.8, 4.4], "r²SCAN+rVV10": [-12.0, 0.2], "PBE0-D4": [-6.6, 2.6, 4.4, 5.8]}, "K_at_which_it_is_133_Pa_(1_Torr)": {"rev-vdW-DF2": 506, "r²SCAN-D4": 478, "r²SCAN+rVV10": 555, "PBE0-D4": 438, "range": "117 K, 24% of their mean size"}, "share_of_the_molecules_there": {"Ga2(C11H23NO3)2(Me)2": {"rev-vdW-DF2": 0.21, "r²SCAN-D4": 0.9, "r²SCAN+rVV10": 0.49, "PBE0-D4": 0.98}, "GaC12H26NO3 (the monomer)": {"rev-vdW-DF2": 0.79, "r²SCAN-D4": 0.1, "r²SCAN+rVV10": 0.51, "PBE0-D4": 0.018}}}, "parts_of_the_first_static_energy_kJ_per_mol": {"parting_the_rigid_molecules_in_rev-vdW-DF2": 204.2, "their_relaxing_in_the_gas_in_rev-vdW-DF2": -8.7, "the_D4_term_of_r²SCAN-D4": 116.7, "the_D4_term_of_PBE0-D4": 185.2}, "in_rev-vdW-DF2": {"mean_bonds_Å": {"relaxed_crystal": {"Ga–O": 1.96, "Ga–C": 1.974, "Ga–N": 2.347}, "gas": {"Ga–O": 1.95, "Ga–C": 1.973, "Ga–N": 2.377}}, "crystal": {"density_g_per_cm3": 1.46, "short_contacts_between_molecules_Å": {"H···H": 2.21, "C···H": 2.85, "C···C": 3.44, "Ga···C": 4.3}, "lowest_optical_modes_at_Γ_cm-1": "58 62 65 74 74 79 81 83 89 98 99 106", "space_group": "P-1", "hall_symbol": "-P 1", "cell_Å_and_degrees": [8.556, 8.671, 9.535, 77.955, 86.818, 83.725], "fractional_sites": "Ga 0.4837 0.0077 0.6657; O 0.7563 0.5129 0.0397; O 0.5944 0.1657 0.7082; O 0.5879 0.8796 0.5372; N 0.6656 0.8399 0.8175; C 0.8716 0.4355 0.1402; C 0.8526 0.1054 0.6013; C 0.8188 0.2383 0.8112; C 0.5136 0.6183 0.6431; C 0.7589 0.6551 0.4884; C 0.6951 0.6640 0.0691; C 0.7550 0.1163 0.7396; C 0.6498 0.7212 0.5991; C 0.5883 0.7549 0.9506; C 0.7647 0.9568 0.8504; C 0.7474 0.7325 0.7277; C 0.2781 0.9626 0.7611; H 0.9714 0.5076 0.1363; H 0.9143 0.3220 0.1105; H 0.8208 0.4122 0.2512; H 0.8082 0.0215 0.5452; H 0.9776 0.0683 0.6238; H 0.8435 0.2231 0.5288; H 0.8285 0.3500 0.7328; H 0.9371 0.1949 0.8528; H 0.7400 0.2642 0.9004; H 0.4349 0.6627 0.7244; H 0.5566 0.4937 0.6864; H 0.4446 0.6239 0.5477; H 0.6911 0.6471 0.3958; H 0.8130 0.5351 0.5347; H 0.8535 0.7319 0.4511; H 0.7942 0.7319 0.0820; H 0.6248 0.6478 0.1713; H 0.5113 0.6727 0.9226; H 0.5122 0.8441 0.9967; H 0.8890 0.9063 0.8645; H 0.7200 0.9850 0.9536; H 0.7772 0.6136 0.7938; H 0.8581 0.7811 0.6845; H 0.2883 0.8812 0.8659; H 0.2114 0.9089 0.6916; H 0.2109 0.0741 0.7762"}, "gas": {"Ga2(C11H23NO3)2(Me)2": {"search": "The learned potential OrbMol-v2 relaxed 40 shaken starts, with any groups turned, and no other isomer tried. DFT relaxed the shape that it has in the crystal's start, and the potential's lowest. They ended within 0.3 kJ/mol.", "ligand_atoms_at_bonding_distance": "Ga has 1 C and 1 N and 3 O (×2)", "dipole_D": 0.0, "symmetry_within_0.3_Å": {"symmetry_number": 1}, "lowest_modes_cm-1": "21i 18 23 36 36 42 58 63 73 82 82 89", "structure_Å": "Ga -0.238 -0.188 -1.555; Ga 0.238 0.188 1.555; O -4.251 2.606 -3.747; O 4.251 -2.606 3.747; O 1.072 0.722 -2.509; O -1.072 -0.722 2.509; O -0.936 0.778 -0.026; O 0.936 -0.778 0.026; N -1.665 1.410 -2.584; N 1.665 -1.410 2.584; C -4.949 3.459 -4.644; C 4.949 -3.459 4.644; C 1.036 2.991 -1.645; C 1.718 2.473 -3.995; C -1.036 -2.991 1.645; C -1.718 -2.473 3.995; C -3.301 0.279 -0.061; C -2.426 2.350 1.039; C 3.301 -0.279 0.061; C 2.426 -2.350 -1.039; C -3.428 1.666 -4.433; C 3.428 -1.666 4.433; C 0.784 2.066 -2.848; C -0.784 -2.066 2.848; C -2.230 1.376 -0.124; C 2.230 -1.376 0.124; C -2.690 0.773 -3.443; C 2.690 -0.773 3.443; C -0.670 2.153 -3.389; C 0.670 -2.153 3.389; C -2.244 2.177 -1.449; C 2.244 -2.177 1.449; C -0.960 -1.896 -2.227; C 0.960 1.896 2.227; H -4.247 4.042 -5.271; H -5.551 4.147 -4.036; H -5.618 2.879 -5.309; H 4.247 -4.042 5.271; H 5.551 -4.147 4.036; H 5.618 -2.879 5.309; H 0.442 2.677 -0.777; H 0.804 4.044 -1.880; H 2.098 2.924 -1.362; H 2.762 2.428 -3.651; H 1.510 3.498 -4.346; H 1.604 1.775 -4.839; H -0.442 -2.677 0.777; H -0.804 -4.044 1.880; H -2.098 -2.924 1.362; H -2.762 -2.428 3.651; H -1.510 -3.498 4.346; H -1.604 -1.775 4.839; H -3.140 -0.482 -0.838; H -4.313 0.699 -0.183; H -3.230 -0.225 0.915; H -2.406 1.802 1.994; H -3.398 2.862 0.955; H -1.630 3.111 1.050; H 3.140 0.482 0.838; H 4.313 -0.699 0.183; H 3.230 0.225 -0.915; H 2.406 -1.802 -1.994; H 3.398 -2.862 -0.955; H 1.630 -3.111 -1.050; H -2.722 2.203 -5.098; H -4.056 1.015 -5.080; H 2.722 -2.203 5.098; H 4.056 -1.015 5.080; H -3.428 0.283 -2.792; H -2.194 -0.019 -4.028; H 3.428 -0.283 2.792; H 2.194 0.019 4.028; H -0.978 3.208 -3.531; H -0.648 1.674 -4.381; H 0.978 -3.208 3.531; H 0.648 -1.674 4.381; H -3.265 2.511 -1.688; H -1.627 3.075 -1.304; H 3.265 -2.511 1.688; H 1.627 -3.075 1.304; H -2.022 -1.835 -2.504; H -0.853 -2.675 -1.460; H -0.390 -2.205 -3.118; H 2.022 1.835 2.504; H 0.853 2.675 1.460; H 0.390 2.205 3.118"}, "GaC12H26NO3 (the monomer)": {"search": "The learned potential OrbMol-v2 relaxed 64 shaken starts, with its groups turned and its ligands swung about the metal. DFT relaxed the shape that it has in the crystal's start, and the potential's lowest. The second ended lower, by 0.7 kJ/mol.", "net_unpaired_electrons": 0, "ligand_atoms_at_bonding_distance": "Ga has 1 C and 1 N and 2 O", "dipole_D": 5.45, "symmetry_within_0.3_Å": {"symmetry_number": 1, "is_chiral": true}, "lowest_modes_cm-1": "23 51 71 84 100 119 131 137 152 164 170 201", "structure_Å": "Ga 0.325 0.352 0.929; O -2.163 -1.503 1.115; O 1.832 -0.675 0.614; O 0.267 2.018 0.085; N -0.374 -0.416 -1.064; C -2.322 -2.381 2.226; C 2.820 0.329 -1.364; C 3.039 -2.114 -0.865; C -2.101 2.148 -0.417; C -0.376 3.332 -1.809; C -1.865 -2.204 -0.084; C 2.115 -0.896 -0.757; C -0.668 2.082 -0.976; C -1.641 -1.187 -1.183; C 0.782 -1.265 -1.469; C -0.456 0.839 -1.872; C -0.286 0.337 2.786; H -1.390 -2.945 2.421; H -3.146 -3.097 2.048; H -2.559 -1.759 3.097; H 2.246 1.249 -1.184; H 2.992 0.208 -2.448; H 3.797 0.449 -0.872; H 3.989 -1.896 -0.356; H 3.255 -2.367 -1.916; H 2.578 -2.985 -0.374; H -2.193 3.042 0.218; H -2.328 1.273 0.213; H -2.856 2.208 -1.219; H -0.504 4.227 -1.183; H -1.053 3.411 -2.676; H 0.664 3.312 -2.169; H -2.713 -2.860 -0.370; H -0.979 -2.855 0.066; H -1.666 -1.695 -2.167; H -2.477 -0.474 -1.156; H 0.887 -1.249 -2.570; H 0.546 -2.296 -1.168; H -1.249 0.740 -2.635; H 0.499 0.967 -2.399; H 0.290 1.097 3.334; H -0.114 -0.642 3.252; H -1.352 0.594 2.846"}}}, "run_times": ["r²SCAN single point on a molecule, to choose its spin, in VASP (86 atoms): 54 s on 32 vCPUs (AMD EPYC).", "rev-vdW-DF2 relaxation of a crystal and its cell in VASP (86 atoms): 662 s on 16 vCPUs (AMD EPYC).", "rev-vdW-DF2 force constants of a crystal by finite differences in VASP, 3 runs (172 atoms): 4,271 to 5,124 s each on 16 vCPUs (AMD EPYC, Intel Xeon).", "phonons and free energies from the force constants, in Phonopy (86 atoms): 3 s on 4 vCPUs (Intel Xeon).", "single points on a crystal, up to r²SCAN+rVV10, in VASP (86 atoms): 326 s on 16 vCPUs (Intel Xeon).", "single points on a crystal, up to PBE0, in VASP (86 atoms): 2,637 s on 16 vCPUs (AMD EPYC).", "rev-vdW-DF2 single point on a molecule in its crystal's shape, in VASP (86 atoms): 138 s on 32 vCPUs (AMD EPYC).", "a search of a molecule's shapes, with the learned potential OrbMol-v2, 4 runs (43 to 86 atoms): 53 to 399 s each on 8 vCPUs (AMD EPYC, Intel Xeon).", "rev-vdW-DF2 relaxation of a molecule in VASP, 2 runs (86 atoms): 1,240 to 1,657 s each on 32 vCPUs (Intel Xeon).", "rev-vdW-DF2 force constants of a molecule by finite differences in VASP, 12 runs (86 atoms): 1,028 to 2,549 s each on 32 vCPUs (AMD EPYC, Intel Xeon).", "single points on a molecule, up to r²SCAN+rVV10, in VASP (86 atoms): 687 s on 32 vCPUs (AMD EPYC).", "single points on a molecule, up to PBE0, in VASP (86 atoms): 898 s on 32 vCPUs (Intel Xeon).", "r²SCAN single point on a molecule, to choose its spin, in VASP (43 atoms): 65 s on 16 vCPUs (AMD EPYC).", "rev-vdW-DF2 relaxation of a molecule in VASP, 2 runs (43 atoms): 424 to 893 s each on 16 vCPUs (Intel Xeon).", "rev-vdW-DF2 force constants of a molecule by finite differences in VASP, 6 runs (43 atoms): 1,410 to 2,230 s each on 16 vCPUs (AMD EPYC, Intel Xeon).", "single points on a molecule, up to r²SCAN+rVV10, in VASP (43 atoms): 408 s on 16 vCPUs (AMD EPYC).", "single points on a molecule, up to PBE0, in VASP (43 atoms): 265 s on 16 vCPUs (AMD EPYC)."]}